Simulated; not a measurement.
{"formula": "Rb2KMnO4", "space_group": "Imm2", "property": "orbital make-up of the electronic states", "method": {"name": "r²SCAN+U (U = 1.7 eV on Mn), with Löwdin's projections of the states", "program": "our DFT code", "known_error": "In our tests on eleven compounds of Cr to Ni, VASP's U, which acts on other orbitals than our DFT code's, gave the d states 1 to 9 points more of the valence edge, in one made the lowest empty state another band's, and moved the d states' centre up by up to 0.4 eV and the anion's p down by up to 0.6 in the five where those were compared, while another choice of orbitals often changes a share by 10 to 60% of itself."}, "notes": ["Our DFT code projects the states on free atoms' orbitals, made orthogonal by Löwdin's method, and our own script averages over energy, so counts and shares are approximate.", "A shell's centre is the mean energy of the middle 80% of its filled states, over all its element's atoms, and its marks are the means around their 10% and 90% points. Its count includes its share of the bonds, so a formally empty shell has one too.", "What a shell has below the lowest energy that is counted, as in the 2s bands of N, O and F, is left out, so its count can be short.", "Energies are from the valence-band top, and states are counted down to −12 eV, or −17 for Rb 4p and K 3p. A shell may have gaps between its marks, so its centre is a mean and needn't be a level. Weight in a distant band can pull a mark far out, and the centre too.", "The U lowers the filled states of the shell that it acts on and raises the empty ones, so these figures depend on its size.", "The shares of the highest filled and the lowest empty state are means over any states that are degenerate with them. Those within 0.3 eV can differ, since a flatter band nearby can outweigh that state.", "The rest of the states lies in shells that aren't named, such as most elements' outer s, or in no orbital, as between the atoms. Most metals' empty p shells aren't projected on, so their neighbours' counts and shares take in part of that weight.", "These states are calculated without spin–orbit coupling, which would split Rb 4p.", "The remaining notes are on the crystal's structure and ground state.", "In our tests on oxides, the gap in r²SCAN with a U missed measured ones by 0.5 eV on average, and was about as often too wide as too narrow.", "r²SCAN+U can choose the wrong magnetic order, or give one to a crystal that really has none."], "caution": "The crystal's structure or ground state is in some doubt; see the notes after the results.", "values": {"filled_shells": {"Rb 4p": {"electrons_per_atom": 6.0, "centre_eV": -10.71, "lower_mark_eV": -11.0, "upper_mark_eV": -10.6}, "K 3p": {"electrons_per_atom": 5.9, "centre_eV": -13.66, "lower_mark_eV": -13.7, "upper_mark_eV": -13.6}, "Mn 3d": {"electrons_per_atom": 4.8, "centre_eV": -4.33, "lower_mark_eV": -5.5, "upper_mark_eV": -1.0}, "O 2p": {"electrons_per_atom": 5.0, "centre_eV": -2.8, "lower_mark_eV": -4.6, "upper_mark_eV": -1.1}}, "shares_within_0.3_eV_of_the_valence_band_top_percent": {"O 2p": 63, "Mn 3d": 33, "the rest": 4}, "shares_within_0.3_eV_of_the_conduction_band_bottom_percent": {"Mn 3d": 48, "O 2p": 39, "the rest": 12}, "shares_of_the_highest_filled_state_percent": {"O 2p": 65, "Mn 3d": 32, "the rest": 2}, "shares_of_the_lowest_empty_state_percent": {"Mn 3d": 51, "O 2p": 41, "the rest": 8}, "other_spins_edge_below_the_valence_band_top_eV": 1.2, "other_spins_edge_above_the_conduction_band_bottom_eV": 0.27, "top_and_bottom_have_opposite_spins": false}, "structure": {"cell": {"a": 6.122, "b": 8.209, "c": 6.43}, "sites": [["Rb", "4d", 0, 0.2406, 0], ["K", "2a", 0, 0, 0.4896], ["Mn", "2b", 0, 0.5, 0.555], ["O", "4c", 0.2776, 0, 0.211], ["O", "4d", 0, 0.3277, 0.4101]], "relaxed_in": "r²SCAN+U (U = 1.7 eV on Mn)", "starting_structure": "a calculated one, made by putting other elements into a structure from the Materials Project or the Crystallography Open Database and relaxing it with the learned potential PET-OMat"}, "ground_state": {"method": "r²SCAN+U", "program": "our DFT code", "energy_above_hull_meV_per_atom": 59, "magnetic_order": "ferromagnetic", "kind_of_order_is_decided_in_this_method": false}, "notes_on_the_results": {"notes": ["The highest energy at which Rb 4p holds most of the states is −10.46 eV, and the next band begins 4.85 eV above that. The highest energy at which K 3p holds most of the states is −13.56 eV, and the next band begins 2.50 eV above that.", "The remaining notes are on the crystal's structure and ground state.", "The magnetic order is undecided, since the lowest states are too close to rank with confidence.", "The gap depends on the order: in r²SCAN+U and on the same k-points, another state, with opposed spins and no net moment, has a gap that is 0.15 eV wider.", "The electrons with a U may settle in several states, and this is the lowest that a search found in this cell."]}, "run_times": {"this_property": ["Our DFT code, r²SCAN+U single point with density of states (8 atoms, 6×6×6 k-mesh, 13×13×13 k-mesh for the density of states, spin-polarised): 2.0 min on 16 vCPUs (Intel Xeon)."]}}